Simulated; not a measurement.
{"formula": "Dy5Ru19P12", "space_group": "P-62m", "property": "orbital make-up of the electronic states", "method": {"name": "r²SCAN, with Löwdin's projections of the states", "program": "our DFT code", "known_error": "In our tests on 61 crystals, our DFT code and VASP agreed within 0.05 eV on a centre and 1 point on a share nine times in ten, but another choice of orbitals often changes a share by 10 to 60% of itself, and typically moves a centre by 0.1 eV, or by 0.3 for an early metal's d and 0.7 for a metal's p."}, "notes": ["Our DFT code projects the states on free atoms' orbitals, made orthogonal by Löwdin's method, and our own script averages over energy, so counts and shares are approximate.", "A shell's centre is the mean energy of the middle 80% of its filled states, over all its element's atoms, and its marks are the means around their 10% and 90% points. Its count includes its share of the bonds, so a formally empty shell has one too.", "Energies are from the Fermi level, and states are counted down to −12 eV, or −17 for Dy 5d and P 3p. A shell may have gaps between its marks, so its centre is a mean and needn't be a level. Weight in a distant band can pull a mark far out, and the centre too.", "Densities of states are of both spins, and are converged to about 5%, except beside narrow peaks and in dips. Those at the Fermi level are averaged over about 0.1 eV, so beside a steep edge they take in its tail.", "The rest of the states lies in shells that aren't named, such as most elements' outer s, or in no orbital, as between the atoms. Most metals' empty p shells aren't projected on, so their neighbours' counts and shares take in part of that weight.", "The d shell of Dy is wide enough to take in part of the neighbours' states, so its weight in the filled states and at the Fermi level can be too high.", "The remaining notes are on the crystal's structure and ground state.", "Dy is calculated as trivalent, with its 4f electrons held in the core, so their moment and levels are left out. Its PAW file is pslibrary's, regenerated with an added f projector that was set by agreement with VASP."], "values": {"filled_shells": {"Dy 5d": {"electrons_per_atom": 2.2, "centre_eV": -2.88, "lower_mark_eV": null, "upper_mark_eV": -0.5}, "Ru 4d": {"electrons_per_atom": 7.4, "centre_eV": -2.65, "lower_mark_eV": -5.8, "upper_mark_eV": -0.6}, "P 3p": {"electrons_per_atom": 3.3, "centre_eV": -5.12, "lower_mark_eV": -6.6, "upper_mark_eV": -2.0}}, "states_at_the_fermi_level_per_eV_per_atom": 0.42, "mean_states_per_eV_per_atom_in_ranges_from_the_fermi_level": {"−1.5 to 0 eV": 0.99, "−0.3 to 0 eV": 0.67, "0 to 0.3 eV": 0.39, "0 to 1.5 eV": 0.36}, "shares_at_the_fermi_level_percent": {"Ru 4d": 71, "Dy 5d": 12, "P 3p": 10, "the rest": 7}, "states_at_the_fermi_level_per_eV_per_atom_of_its_element": {"Dy 5d": 0.35, "Ru 4d": 0.57, "P 3p": 0.12}}, "structure": {"cell": {"a": 12.437, "c": 3.96}, "sites": [["Dy", "2c", "1/3", "2/3", 0], ["Dy", "3g", 0.1837, 0, 0.5], ["Ru", "1a", 0, 0, 0], ["Ru", "3f", 0.5548, 0, 0], ["Ru", "3g", 0.7172, 0, 0.5], ["Ru", "6j", 0.1851, 0.8078, 0], ["Ru", "6k", 0.1257, 0.4923, 0.5], ["P", "3f", 0.3731, 0, 0], ["P", "3f", 0.8151, 0, 0], ["P", "6k", 0.1716, 0.6944, 0.5]], "relaxed_in": "r²SCAN", "starting_structure": "a calculated one from the Materials Project"}, "ground_state": {"method": "r²SCAN", "program": "our DFT code", "energy_above_hull_meV_per_atom": 0, "magnetic_order_without_4f_moments": "none"}, "notes_on_the_results": {"notes": ["Part of Dy 5d lies far down, among the s bands, which pull its lower mark down to −8.7 eV, so that isn't given as a value.", "Within 1.5 eV of the Fermi level the density of states, per eV and atom and averaged over about 0.1 eV, is highest (1.31) at the lower end of that range. Within 1.5 eV of the Fermi level it is lowest (0.20) at +0.75 eV."]}, "run_times": {"this_property": ["Our DFT code, r²SCAN single point with density of states (36 atoms, 144 k-points, 612-point k-mesh for the density of states): 3.2 min on 16 vCPUs (AMD EPYC)."]}}